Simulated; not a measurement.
{"formula": "Y5ZrN6", "space_group": "C2/m", "property": "electric field gradients and quadrupole couplings", "method": {"name": "r²SCAN", "program": "dft", "known_error": "In our tests on 74 crystals, 83 quadrupole couplings of various elements lay typically 10% from the measured ones, and within 25% four times in five, though small ones can be far off."}, "notes": ["The gradients are for atoms at rest. Vzz is the tensor's principal value of largest size. A coupling is the size of eQVzz/h, for the isotope's tabulated quadrupole moment Q (Stone, IAEA, INDC(NDS)-0833, 2021). A site's number counts its element's sites in the structure's order."], "caution": "Some of these results are doubtful; see the notes after them.", "structure": {"cell": {"a": 5.916, "b": 10.249, "c": 5.915, "beta": 109.47}, "sites": [["Y", "2a", 0, 0, 0], ["Y", "4g", 0, 0.3339, 0], ["Y", "4h", 0, 0.1667, 0.5], ["Zr", "2d", 0, 0.5, 0.5], ["N", "4i", 0.261, 0, 0.7422], ["N", "8j", 0.2404, 0.3402, 0.7417]], "relaxed_in": "r²SCAN", "starting_structure": "a calculated one from the Alexandria database"}, "values": {"sites": {"Y1": {"Vzz_1e21_V_per_m2": 5.71, "asymmetry": 0.54}, "Y2": {"Vzz_1e21_V_per_m2": -3.23, "asymmetry": 0.12}, "Y3": {"Vzz_1e21_V_per_m2": 1.39, "asymmetry": 0.08}, "Zr": {"Vzz_1e21_V_per_m2": 0.15, "asymmetry": 0.37, "isotope": "91Zr", "quadrupole_coupling_size_MHz": 0.617, "highest_NQR_line_MHz": 0.181}, "N1": {"Vzz_1e21_V_per_m2": 0.67, "asymmetry": 0.7, "Vzz_axis": "along its bonds to Y and Zr", "isotope": "14N", "quadrupole_coupling_size_MHz": 0.332, "highest_NQR_line_MHz": 0.308}, "N2": {"Vzz_1e21_V_per_m2": 0.71, "asymmetry": 0.38, "Vzz_axis": "along its bonds to Y and Zr", "isotope": "14N", "quadrupole_coupling_size_MHz": 0.352, "highest_NQR_line_MHz": 0.298}}}, "ground_state": {"method": "r²SCAN", "program": "dft", "energy_above_hull_meV_per_atom": 0, "magnetic_order": "none"}, "notes_on_the_results": {"notes": ["By Löwdin's projections, N1's p orbital along the axis of Vzz holds 1.41 electrons, and the two across it 1.43 each on average; N2's p orbital along the axis of Vzz holds 1.41 electrons, and the two across it 1.43 each on average. These counts move charge from anions to cations, so they compare only between sites with like neighbours, and to about 0.03 electron. In our tests an imbalance of under 0.2 electron followed the gradient poorly.", "At Y1, Y2, Y3 and Zr, a coarser mesh of k-points may change the gradient by up to a quarter, or by 0.04 × 10²¹ V/m² where it is small.", "The remaining notes are on the crystal's structure and ground state.", "The ground state's Fermi level lies about 1.3 eV above a gap of about 0.4 eV, with 1 electron between them for every 12 atoms."]}, "run_times": {"this_property": ["r²SCAN single point with electric field gradients, 2 runs (12 atoms): 9 s (576 k-points) and 16 s (11×11×11 k-mesh) on 16 vCPUs (AMD EPYC).", "r²SCAN single point (12 atoms, 576 k-points): 13 s on 16 vCPUs (AMD EPYC).", "Together these used 10 vCPU-minutes."]}}